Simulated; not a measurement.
{"formula": "GaSb", "space_group": "F-43m", "property": "point defect", "of": {"defect": "interstitial Ni"}, "method": {"name": "DD-RSH-CAM supercell at one k-point, with the atoms relaxed from where r²SCAN+rVV10 left them after a search in PBEsol, and corrected for its size, with r²SCAN+rVV10's changes of energy in a larger supercell of 128 atoms", "program": "VASP 6.6.1, with our DFT code for the band gap and the permittivities, and pydefect 0.10.1 for the correction", "known_error": "Only four levels of V to Ni in semiconductors were checked, which were 0.5 eV from measured ones on average and up to 1.2; those tests had no larger supercell and no relaxation in the hybrid. This method failed a later check on impurities in Ge, which was that check's only host with a gap under 1 eV. It missed 3 of 7 measured levels, and we allowed at most a fifth. With each missed one put at a band edge, it was off by 30% of the gap on average, and a guess of mid-gap by 38%. That leaves out 23 more, which it hadn't settled or hadn't been run for."}, "notes": ["Charges from +4 to 0 were calculated, in a supercell of 54 atoms whose images lie 12.9 Å apart. There, at one mean-value k-point, away from Γ, VASP relaxed 28 defect structures with PBEsol, and then, with r²SCAN+rVV10, the best at each charge that the defect held. A relaxation stops, often at its first step in the second functional, once it is predicted to gain under 4 meV more in the first or 8 meV in the second, and that gain is counted. One that runs out of steps may have up to 50 meV left. The size correction (after Kumagai and Oba) uses a static permittivity of 16.2. Across a direct gap of only 0.52 eV that permittivity may be too large, and so the correction too small.", "Where Ni has a partly filled d or f shell, its levels are less sure, since its starting structures and spins come from semilocal functionals, and a hybrid too can misplace such a shell.", "Only its likeliest places were calculated, so a lower one may have been missed. Only the nearest neighbours are listed, so longer bonds may be left out.", "The remaining notes are on the crystal's structure and ground state.", "Without spin–orbit coupling, a narrow gap in r²SCAN+rVV10 of a compound of Sb, Te, Hg or Tl can be too wide as well as too narrow.", "With spin–orbit coupling a gap in r²SCAN+rVV10 is usually too narrow, so it needn't be nearer the real one than the gap without."], "caution": "Some of these results are doubtful; see the notes after them.", "structure": {"cell": {"a": 6.104}, "sites": [["Ga", "4a", 0, 0, 0], ["Sb", "4c", 0.25, 0.25, 0.25]], "relaxed_in": "r²SCAN+rVV10", "starting_structure": "a calculated one from the Materials Project"}, "values": {"host_band_gap_eV": 0.98, "stable_charges": [1, 0], "further_charges_may_be_stable": true, "transition_levels": [{"charges": "+1/0", "above_valence_band_eV": null, "below_conduction_band_eV": null}]}, "ground_state": {"method": "r²SCAN+rVV10", "program": "our DFT code", "energy_above_hull_meV_per_atom": 0, "magnetic_order": "none"}, "notes_on_the_results": {"notes": ["VASP then relaxed the perfect cell and five of the defect's structures in DD-RSH-CAM, on the same lattice but without dispersion forces. The perfect cell's atoms hardly moved. The valence-band top is the perfect cell's highest level, moved by r²SCAN's step from its k-point to the true top, and the gap of 1.0 eV is DD-RSH-CAM's by our DFT code. These values leave out spin–orbit coupling, which narrows the ground state's gap by 0.22 eV. DD-RSH-CAM's share of exact exchange falls from 100% at short range to 7% at long range, which is the inverse of the crystal's electronic permittivity, and is half way between at 0.4 Å.", "With r²SCAN+rVV10, VASP also relaxed the states that are stable or nearly so in a larger supercell, of 128 atoms whose images lie 17.3 Å apart, and corrected them likewise. That changed their energies by +0.02 eV at +1 and +0.03 eV at 0. DD-RSH-CAM wasn't run in that cell, and its energies at those charges are given the same changes.", "As the Fermi level rises through the gap, the defect's charge goes from +1 to 0. (+1/0) isn't settled: at a charge of 0, a further electron may well be held like the one before it, but this method can't show by how much. It isn't known whether the defect can turn negative.", "Counting from the valence-band top, the study from r²SCAN+rVV10's energies, in HSE06's gap of 0.9 eV, has no level in the gap.", "At a charge of +1, with one unpaired electron and 98% of the atoms' spin on one Ni, it has 3 Ga at 2.61 Å and 3 Sb at 2.63 to 2.66 Å.", "In DD-RSH-CAM some of the charge is in a band at a charge of +4 and +3, so those are left out.", "The defect's own relaxation in DD-RSH-CAM gained 0.45 eV at +2, 0.26 eV at +1 and 0.01 eV at 0.", "These further numbers aren't settled. By DD-RSH-CAM's own states, at +4, +3, +2, +1 and 0, (+1/0) lies 0.99 eV inside the conduction band.", "The functionals r²SCAN+rVV10, HSE06 and DD-RSH-CAM disagree on whether this defect can turn positive (a donor level): in r²SCAN+rVV10 it is stable at a charge of 0; in HSE06 and DD-RSH-CAM at +1 and 0. A level counts here however deep it is, and needn't dope the crystal. Further charges may be stable in each. No level has a value in two of them. These results aren't independent: each hybrid starts from r²SCAN+rVV10's structures and spins and tries no other charge, and r²SCAN+rVV10 takes HSE06's band edges."]}, "run_times": {"this_property": ["Our DFT code, r²SCAN DFPT permittivity and Born charges with their ground state (2 atoms, 9×9×9 k-mesh, further k-points of its own for the field's response): 9 s on 4 vCPUs (AMD EPYC 9R45).", "Our DFT code, RPA@r²SCAN dielectric matrix at one q-point with its ground state (2 atoms, 2×2×2 k-mesh, 510 empty bands, 150 eV screening cutoff): 3 s on 4 vCPUs (AMD EPYC).", "Our DFT code, DD-RSH-CAM single point (2 atoms, 7×7×7 k-mesh): 11 s on 16 vCPUs (AMD EPYC).", "Our DFT code, DD-RSH-CAM's screened stand-in single point with band energies (2 atoms, 7×7×7 k-mesh, bands at 3 k-points): 22 s on 16 vCPUs (AMD EPYC).", "Our DFT code, r²SCAN single point, 2 runs (2 atoms): 3 s (6×6×6 k-mesh) and 4 s (9×9×9 k-mesh) on 4 vCPUs (AMD EPYC).", "Our DFT code, r²SCAN single point with band energies, 3 runs (2 atoms, 7×7×7 k-mesh): from 3 s (bands at 9 k-points) to 5 s (bands at 83 k-points) on 4 vCPUs (AMD EPYC), summing to 12 s.", "Our DFT code, HSE06 single point with band energies (2 atoms, 7×7×7 k-mesh, bands at 3 k-points): 19 s on 16 vCPUs (AMD EPYC).", "Our DFT code, r²SCAN DFPT Γ-point phonons, permittivity and Born charges with their ground state (2 atoms, 9×9×9 k-mesh, further k-points of its own for the field's response): 13 s on 4 vCPUs (AMD EPYC).", "pydefect, finite-size charge corrections, 34 runs: 1 to 3 s each on 4 vCPUs, summing to 70 s.", "Its runs, timed or not, include those on the perfect crystal, and the semilocal search for the defect's structures."]}}